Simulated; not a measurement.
{"formula": "WF5", "space_group": "C2/c", "property": "infrared spectrum", "method": {"name": "r²SCAN+U+rVV10 (U = 3 eV on W), from the harmonic vibrations at Γ and the Born charges, with those charges from Berry phases, and with the electronic permittivity in HSE06", "program": "dft", "known_error": "In our tests of r²SCAN on 200 measured infrared and Raman lines of 41 crystals, half of the frequencies were within 1.6% and nine in ten within 7%, soft ones worst, but no intensity was compared with a measurement; none of those tests was on a magnet."}, "notes": ["In our tests HSE06's electronic permittivity was 5% below the measured one in MnO, and 7 to 25% below PBEsol+U's in four oxides.", "By symmetry, the optical modes are 7Ag + 8Bg, seen in Raman spectra alone; and 9Au + 9Bu, seen in infrared spectra alone.", "Only a few kinds of bond are examined in naming a mode's motion, so it may also stretch others.", "The lines are at their harmonic, transverse frequencies. Stability away from Γ wasn't calculated. Intensities are areas, averaged over directions and for a mole of the formula as it's written. A relative one has the largest as 100, and is null where symmetry forbids the line. Brackets give the direction of the field that is absorbed. Only the main shares of the kinetic energy are given.", "The values leave out spin–orbit coupling.", "The remaining notes are on the crystal's structure and ground state.", "The magnetic orders were compared without spin–orbit coupling, which is strong on W, and can change which is lowest.", "r²SCAN+U+rVV10 can choose the wrong magnetic order, or give one to a crystal that really has none.", "A U can give moments to a compound with one d electron that really has none, as it does the metal SrVO₃, and VO₂, whose ions really pair."], "caution": "Some of these results are doubtful; see the notes after them.", "values": {"infrared_active_lines": 18, "strongest_line_cm-1": 470, "its_intensity_km_per_mol": 440, "total_intensity_km_per_mol": 1611, "highest_polar_longitudinal_frequency_cm-1": 748, "lines": [{"frequency_cm-1": 57, "symmetry": "Bg", "relative_intensity": null, "raman_active": true, "kinetic_energy": "F 100%"}, {"frequency_cm-1": 59, "symmetry": "Au (∥ b)", "relative_intensity": 0, "raman_active": false, "kinetic_energy": "W 61%, F 39%"}, {"frequency_cm-1": 61, "symmetry": "Bu (⊥ b)", "relative_intensity": 0, "raman_active": false, "kinetic_energy": "W 57%, F 43%"}, {"frequency_cm-1": 95, "symmetry": "Au (∥ b)", "relative_intensity": 0, "raman_active": false, "kinetic_energy": "F 86%"}, {"frequency_cm-1": 100, "symmetry": "Ag", "relative_intensity": null, "raman_active": true, "kinetic_energy": "F 100%"}, {"frequency_cm-1": 103, "symmetry": "Bg", "relative_intensity": null, "raman_active": true, "kinetic_energy": "F 100%"}, {"frequency_cm-1": 109, "symmetry": "Bu (⊥ b)", "relative_intensity": 0, "raman_active": false, "kinetic_energy": "F 87%"}, {"frequency_cm-1": 128, "symmetry": "Bu (⊥ b)", "relative_intensity": 3, "raman_active": false, "kinetic_energy": "F 83%, W 17%"}, {"frequency_cm-1": 135, "symmetry": "Bg", "relative_intensity": null, "raman_active": true, "kinetic_energy": "F 100%"}, {"frequency_cm-1": 146, "symmetry": "Ag", "relative_intensity": null, "raman_active": true, "kinetic_energy": "F 100%"}, {"frequency_cm-1": 147, "symmetry": "Au (∥ b)", "relative_intensity": 10, "raman_active": false, "kinetic_energy": "F 79%, W 21%"}, {"frequency_cm-1": 150, "symmetry": "Au (∥ b)", "relative_intensity": 1, "raman_active": false, "kinetic_energy": "F 72%, W 28%"}, {"frequency_cm-1": 154, "symmetry": "Bu (⊥ b)", "relative_intensity": 31, "raman_active": false, "kinetic_energy": "F 73%, W 27%"}, {"frequency_cm-1": 181, "symmetry": "Ag", "relative_intensity": null, "raman_active": true, "kinetic_energy": "F 100%"}, {"frequency_cm-1": 197, "symmetry": "Bu (⊥ b)", "relative_intensity": 2, "raman_active": false, "kinetic_energy": "F 98%"}, {"frequency_cm-1": 234, "symmetry": "Au (∥ b)", "relative_intensity": 0, "raman_active": false, "kinetic_energy": "F 76%, W 24%"}, {"frequency_cm-1": 250, "symmetry": "Bu (⊥ b)", "relative_intensity": 12, "raman_active": false, "kinetic_energy": "F 84%, W 16%"}, {"frequency_cm-1": 265, "symmetry": "Au (∥ b)", "relative_intensity": 0, "raman_active": false, "kinetic_energy": "F 66%, W 34%"}, {"frequency_cm-1": 266, "symmetry": "Bg", "relative_intensity": null, "raman_active": true, "kinetic_energy": "F 100%"}, {"frequency_cm-1": 307, "symmetry": "Bg", "relative_intensity": null, "raman_active": true, "kinetic_energy": "F 100%"}, {"frequency_cm-1": 310, "symmetry": "Ag", "relative_intensity": null, "raman_active": true, "kinetic_energy": "F 100%"}, {"frequency_cm-1": 320, "symmetry": "Ag", "relative_intensity": null, "raman_active": true, "kinetic_energy": "F 100%"}, {"frequency_cm-1": 394, "symmetry": "Au (∥ b)", "relative_intensity": 5, "raman_active": false, "kinetic_energy": "F 80%, W 20%"}, {"frequency_cm-1": 444, "symmetry": "Ag", "relative_intensity": null, "raman_active": true, "kinetic_energy": "F 100%", "motion": "stretches W–F"}, {"frequency_cm-1": 470, "symmetry": "Bu (⊥ b)", "relative_intensity": 100, "raman_active": false, "kinetic_energy": "F 95%", "motion": "stretches W–F"}, {"frequency_cm-1": 471, "symmetry": "Bg", "relative_intensity": null, "raman_active": true, "kinetic_energy": "F 100%", "motion": "stretches W–F"}, {"frequency_cm-1": 588, "symmetry": "Bg", "relative_intensity": null, "raman_active": true, "kinetic_energy": "F 100%", "motion": "stretches W–F"}, {"frequency_cm-1": 628, "symmetry": "Bu (⊥ b)", "relative_intensity": 32, "raman_active": false, "kinetic_energy": "F 86%", "motion": "stretches W–F"}, {"frequency_cm-1": 648, "symmetry": "Au (∥ b)", "relative_intensity": 57, "raman_active": false, "kinetic_energy": "F 85%", "motion": "stretches W–F"}, {"frequency_cm-1": 663, "symmetry": "Bu (⊥ b)", "relative_intensity": 93, "raman_active": false, "kinetic_energy": "F 84%, W 16%", "motion": "stretches W–F"}, {"frequency_cm-1": 689, "symmetry": "Au (∥ b)", "relative_intensity": 19, "raman_active": false, "kinetic_energy": "F 83%, W 17%", "motion": "stretches W–F"}, {"frequency_cm-1": 730, "symmetry": "Bg", "relative_intensity": null, "raman_active": true, "kinetic_energy": "F 100%", "motion": "stretches W–F"}, {"frequency_cm-1": 731, "symmetry": "Ag", "relative_intensity": null, "raman_active": true, "kinetic_energy": "F 100%", "motion": "stretches W–F"}]}, "structure": {"cell": {"a": 5.239, "b": 9.047, "c": 7.238, "beta": 107.24}, "sites": [["W", "4c", 0.25, 0.25, 0], ["F", "4e", 0, 0.6734, 0.25], ["F", "8f", 0.0372, 0.1548, 0.4503], ["F", "8f", 0.178, 0.4076, 0.1415]], "relaxed_in": "r²SCAN+U+rVV10 (U = 3 eV on W)", "starting_structure": "a calculated one from the Materials Project"}, "ground_state": {"method": "r²SCAN+U+rVV10", "program": "dft", "energy_above_hull_meV_per_atom": 66, "magnetic_order": "ferromagnetic", "kind_of_order_is_decided_in_this_method": false}, "notes_on_the_results": {"notes": ["The second strongest line, at 663 cm⁻¹, is 93% as strong as the strongest, so a small error could make them change places.", "The Born charges, as means over directions and each element's atoms, are 5.02 for W and −1.00 for F. A line's dipole needn't follow from the mean Born charges, since their principal values run from −2.84 to −0.44 for F.", "The remaining notes are on the crystal's structure and ground state.", "The crystal's relaxation began in space group P2_1/c with 24 atoms in the primitive cell, and ended within 0.03 Å of the higher symmetry of space group C2/c.", "Another structure of this formula, one built by analogy with a form of MoF₅, in space group C2/m, lies 62 meV per atom below the crystal.", "The magnetic order is undecided, since the lowest states are too close to rank with confidence.", "The gap in r²SCAN+U+rVV10 may be too narrow, but a U on Mo or W can also open a gap in a crystal that is really a metal."]}, "run_times": {"this_property": ["r²SCAN+U+rVV10 finite-difference Γ-point phonons with their ground state (12 atoms, 100 k-points, spin-polarised): 3.1 min on 16 vCPUs (Intel Xeon).", "r²SCAN+U+rVV10 single point with Berry-phase polarisation, 20 runs (12 atoms, 144 k-points, spin-polarised): 5 to 29 s each on 16 vCPUs, summing to 7.0 min.", "HSE06 single point (12 atoms, 24 k-points, spin-polarised): 4.9 min on 16 vCPUs (Intel Xeon).", "HSE06 DFPT permittivity and Born charges with their ground state (12 atoms, 24 k-points, spin-polarised): 47 min on 16 vCPUs (Intel Xeon).", "Together these used 17 vCPU-hours."]}}